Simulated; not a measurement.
{"material": "amorphous SiO₂/largely crystalline HfO₂ with an oxide layer of 75% Nb and 25% Ac", "family": "dipole layers between amorphous silica and largely crystalline hafnia", "design": {"dopant": "Ac", "codopant": "Nb", "share": 75}, "added_cations_1e14_per_cm2": {"Ac": 1.81, "Nb": 5.44}, "method": "Learned potentials made this structure. NEP89 quenched the two films, and PET-MAD relaxed them, and then, with every mass set to 25 u, melted the middle of the stack at 5000 K, held it at 3200 K for 4.5 ps, cooled it to 1400 K in 9 ps and then to 100 K, and relaxed it. r²SCAN at 500 eV (PAW, Γ point, dipole correction) then relaxed it for up to 12 steps, towards 0.12 eV/Å. Atoms tagged 0 stayed where the potentials put them, and those tagged 2 moved as one body. The undoped stacks' and crystalline oxides' values were calculated beforehand in the DFT code, with the same PAW files. A threshold shift is the vacuum step of a blank, which is the same stack with a layer of HfO₂, less this stack's.", "check_against_measurements": "This method missed its check: for six elements, differences between mean shifts were 0.32 V off, where 0.25 was allowed and predicting no change gives 0.44. That supports a large change's direction, and not its size. The other quantities are unchecked. No measured shift was compared for Ac. No measured shift was compared for Nb.", "limits": "There is no silicon channel, gate metal or fixed charge, and the layer was put at the interface by hand. The potentials have no explicit long-range electrostatics. PET-MAD's energies favour large dipoles more than r²SCAN's do, so it probably exaggerates differences between layers. The slab's free faces can set its gap. The melt's height is fixed by an assumed volume for each oxide, which the added thickness mostly repeats.", "note": "This is one small glass. Its step scatters from glass to glass by 0.6 to 1.2 V, depending on the layer, so only the mean of many is a prediction. A state's shares are as the DFT code divides it among the atoms, and another division would give other shares.", "zero_of_the_shifts": "The blank only adds HfO₂ to HfO₂, which should shift nothing, yet its vacuum step lies 0.26 ± 0.05 V from that of the stack with no layer, for an unknown cause. So the zero of these shifts is unsure by about that much, and those from the blank were mostly more negative than the measured ones. This layer's mean shift is negative from the blank and positive from the stack with no layer, so the calculation doesn't show which way it moves a threshold.", "threshold_shift_of_all_cells_V": {"mean": -0.181, "standard_error": 0.074, "cells": 128, "mean_from_the_stack_with_no_layer": 0.084}, "r2SCAN": {"vacuum_step_hafnia_less_silica_eV": -1.163, "slab_gap_eV": 2.967, "highest_filled_state_shares": {"Si": 0.0, "O": 0.95, "Hf": 0.05, "Ac": 0.0, "Nb": 0.0}, "lowest_empty_state_shares": {"Si": 0.01, "O": 0.31, "Hf": 0.03, "Ac": 0.0, "Nb": 0.66}, "threshold_shift_V": -0.531, "largest_force_left_eV_per_angstrom": 0.092, "dopants": {"Ac": {"effective_coordination_number": 6.07, "oxygen_bond_angstrom": 2.562, "share_of_its_oxygens_on_Si": 0.15, "share_of_its_oxygens_on_Hf": 0.77}, "Nb": {"effective_coordination_number": 4.37, "oxygen_bond_angstrom": 1.894, "share_of_its_oxygens_on_Si": 0.39, "share_of_its_oxygens_on_Hf": 0.35}}, "Si_O_Si_bridges": 42, "oxygens_on_one_Si": 12, "O_O_bonds": 0}, "structure_from_the_learned_potentials": {"cell_angstrom": [10.5, 10.5, 30.0], "elements": "Si O O O O O Si O O O O O Si Si O Si O O O Si O O O Si O Si Si Si O O Si Si O Si Si Si O O O Si Si O Si O O Si O O O O O Si O Si O O O O Si O Si O Si O O O O O O O O O O O O O O O Hf Hf O O O O O Hf Hf Hf Hf O O O O O O O Hf O Hf Hf O Hf O Hf Hf O O O O O Hf O O O O O O Hf O O O Hf O O Hf Hf O Hf O O Hf O Hf Hf O Hf O O O O O O Hf Hf Ac O Nb Nb O O O Nb Nb O O Nb O O O O O O Nb O O O O Ac O O", "tags": "11011111001111111000010010000111011000100000100000101010101000101110011111122212122121211121221121222221222111211212211212111112221221221112221111111111111111111111111111", "positions_angstrom": [[0.557, 2.098, 11.781], [0.733, 5.288, 13.262], [5.498, 1.942, 7.88], [5.41, 7.755, 11.863], [9.924, 2.839, 12.71], [3.562, 7.815, 10.068], [2.445, 6.782, 9.526], [7.596, 1.524, 17.22], [8.62, 5.064, 6.78], [3.021, 6.167, 8.086], [3.795, 1.61, 12.693], [7.294, 4.193, 11.406], [4.875, 8.573, 10.605], [6.149, 3.335, 12.198], [3.236, 3.952, 14.221], [6.691, 7.197, 12.611], [7.868, 6.727, 11.653], [2.45, 4.68, 5.877], [6.457, 4.384, 8.109], [3.416, 8.642, 6.341], [3.221, 0.674, 7.52], [8.21, 5.776, 9.324], [1.993, 8.897, 7.137], [6.089, 3.212, 7.058], [4.694, 5.899, 15.759], [8.752, 9.887, 7.402], [2.376, 6.126, 6.571], [6.188, 8.374, 7.892], [5.011, 3.895, 6.054], [3.844, 1.654, 10.002], [3.315, 3.186, 12.752], [4.605, 1.136, 11.354], [9.232, 0.253, 6.103], [8.275, 5.382, 10.869], [0.646, 5.875, 11.719], [0.744, 7.982, 7.664], [3.233, 3.182, 7.873], [9.786, 8.64, 7.575], [1.07, 7.592, 9.194], [7.53, 5.58, 7.896], [8.826, 3.444, 6.681], [0.48, 1.343, 7.72], [0.002, 1.269, 6.161], [3.533, 9.895, 5.311], [1.947, 5.769, 10.721], [3.462, 3.5, 6.273], [7.404, 2.807, 6.21], [4.726, 8.61, 7.274], [8.807, 0.345, 8.722], [3.287, 2.171, 5.367], [4.606, 3.933, 12.031], [3.953, 1.818, 8.422], [0.821, 0.677, 12.511], [2.821, 0.724, 5.914], [1.882, 3.099, 11.943], [9.991, 2.781, 5.754], [6.071, 1.846, 11.495], [9.069, 2.975, 8.223], [3.23, 5.144, 15.362], [6.768, 6.92, 7.474], [9.789, 1.638, 8.78], [0.836, 6.633, 6.733], [0.913, 0.254, 14.107], [7.237, 9.408, 7.228], [4.617, 10.046, 11.195], [10.469, 1.908, 10.264], [9.858, 5.127, 11.096], [3.229, 7.18, 5.66], [1.272, 0.677, 5.4], [10.117, 7.196, 15.379], [6.471, 3.191, 13.816], [6.042, 8.599, 9.482], [0.782, 5.369, 20.571], [8.761, 5.342, 20.94], [0.94, 1.624, 20.575], [10.074, 5.407, 24.64], [2.017, 5.413, 24.679], [7.585, 3.665, 22.871], [2.37, 5.231, 19.125], [0.869, 0.158, 24.26], [7.028, 0.422, 14.8], [10.111, 3.657, 22.683], [2.018, 8.906, 24.679], [2.645, 0.115, 18.576], [4.818, 5.419, 24.621], [10.006, 0.074, 20.597], [3.449, 8.912, 23.145], [10.435, 3.441, 20.517], [9.164, 7.426, 17.261], [0.021, 9.181, 17.238], [4.82, 1.918, 24.623], [1.038, 9.316, 20.186], [10.111, 7.159, 22.683], [4.86, 7.164, 22.663], [8.056, 9.167, 16.702], [3.728, 1.976, 21.025], [8.702, 5.415, 23.167], [2.939, 7.027, 18.257], [8.701, 1.915, 23.167], [0.869, 7.16, 24.262], [7.587, 7.167, 22.872], [6.11, 0.167, 24.255], [4.818, 8.916, 24.619], [9.386, 0.346, 16.721], [0.87, 3.658, 24.262], [2.331, 0.159, 22.861], [4.858, 3.662, 22.666], [6.577, 4.038, 16.381], [5.149, 8.706, 15.276], [3.64, 9.105, 20.981], [6.111, 3.666, 24.254], [9.089, 0.258, 18.877], [0.458, 4.288, 15.64], [7.258, 5.417, 24.684], [0.933, 3.827, 18.635], [2.333, 3.662, 22.864], [10.074, 8.915, 24.639], [9.92, 3.592, 17.239], [5.916, 5.661, 19.957], [2.02, 1.908, 24.679], [4.98, 1.81, 16.092], [6.111, 7.166, 24.251], [3.424, 5.315, 20.927], [0.49, 7.426, 12.229], [1.665, 8.754, 18.259], [7.638, 5.046, 19.255], [9.951, 0.167, 14.824], [3.45, 1.911, 23.147], [7.261, 1.918, 24.689], [7.583, 0.168, 22.873], [4.777, 3.836, 20.511], [7.258, 8.918, 24.685], [3.449, 5.414, 23.147], [2.742, 0.318, 20.511], [2.33, 7.162, 22.86], [8.701, 8.917, 23.166], [8.957, 8.828, 21.069], [3.632, 3.692, 18.934], [6.499, 3.224, 19.607], [4.858, 0.165, 22.666], [10.078, 1.909, 24.636], [10.109, 0.155, 22.68], [9.919, 7.023, 20.489], [7.468, 1.462, 19.334], [2.657, 2.068, 16.949], [0.194, 1.729, 17.224], [6.621, 2.203, 15.608], [6.745, 5.464, 15.184], [8.811, 1.812, 21.038], [7.258, 7.003, 16.023], [1.893, 1.214, 14.906], [9.821, 3.985, 14.205], [0.932, 7.367, 14.129], [8.974, 3.361, 19.087], [2.851, 8.941, 16.592], [6.916, 9.107, 15.161], [8.891, 2.858, 15.455], [8.794, 5.348, 17.434], [2.732, 4.597, 16.759], [6.324, 0.045, 19.824], [0.29, 7.127, 18.636], [8.428, 5.215, 14.237], [4.185, 7.698, 16.728], [2.5, 6.55, 14.878], [1.407, 9.154, 14.091], [5.363, 8.185, 17.962], [7.418, 8.334, 13.536], [5.885, 8.277, 20.359], [6.048, 6.009, 13.503], [8.236, 7.148, 19.143]]}, "structure_after_r2SCAN": {"cell_angstrom": [10.5, 10.5, 30.0], "elements": "Si O O O O O Si O O O O O Si Si O Si O O O Si O O O Si O Si Si Si O O Si Si O Si Si Si O O O Si Si O Si O O Si O O O O O Si O Si O O O O Si O Si O Si O O O O O O O O O O O O O O O Hf Hf O O O O O Hf Hf Hf Hf O O O O O O O Hf O Hf Hf O Hf O Hf Hf O O O O O Hf O O O O O O Hf O O O Hf O O Hf Hf O Hf O O Hf O Hf Hf O Hf O O O O O O Hf Hf Ac O Nb Nb O O O Nb Nb O O Nb O O O O O O Nb O O O O Ac O O", "tags": "11011111001111111000010010000111011000100000100000101010101000101110011111122212122121211121221121222221222111211212211212111112221221221112221111111111111111111111111111", "positions_angstrom": [[0.668, 1.986, 11.715], [0.88, 5.178, 13.173], [5.498, 1.942, 7.88], [5.42, 7.577, 11.812], [10.048, 2.7, 12.662], [3.543, 7.811, 10.068], [2.448, 6.77, 9.513], [7.731, 1.372, 17.068], [8.62, 5.064, 6.78], [3.021, 6.167, 8.086], [3.919, 1.518, 12.668], [7.376, 4.056, 11.27], [4.898, 8.483, 10.61], [6.247, 3.212, 12.092], [3.36, 3.848, 14.145], [6.727, 7.052, 12.547], [7.905, 6.596, 11.588], [2.45, 4.68, 5.877], [6.457, 4.384, 8.109], [3.416, 8.642, 6.341], [3.221, 0.674, 7.52], [8.287, 5.741, 9.279], [1.993, 8.897, 7.137], [6.089, 3.212, 7.058], [4.826, 5.756, 15.679], [8.752, 9.887, 7.402], [2.376, 6.126, 6.571], [6.188, 8.374, 7.892], [5.011, 3.895, 6.054], [3.878, 1.558, 9.988], [3.424, 3.082, 12.684], [4.684, 1.035, 11.313], [9.232, 0.253, 6.103], [8.344, 5.275, 10.802], [0.702, 5.776, 11.654], [0.744, 7.982, 7.664], [3.233, 3.182, 7.873], [9.786, 8.64, 7.575], [1.068, 7.573, 9.19], [7.53, 5.58, 7.896], [8.826, 3.444, 6.681], [0.48, 1.343, 7.72], [0.002, 1.269, 6.161], [3.533, 9.895, 5.311], [1.996, 5.692, 10.654], [3.462, 3.5, 6.273], [7.404, 2.807, 6.21], [4.726, 8.61, 7.274], [8.807, 0.345, 8.722], [3.287, 2.171, 5.367], [4.707, 3.816, 11.934], [3.953, 1.818, 8.422], [0.934, 0.527, 12.352], [2.821, 0.724, 5.914], [1.999, 2.979, 11.866], [9.991, 2.781, 5.754], [6.158, 1.726, 11.387], [9.069, 2.975, 8.223], [3.351, 5.034, 15.284], [6.768, 6.92, 7.474], [9.789, 1.638, 8.78], [0.836, 6.633, 6.733], [1.029, 0.116, 13.956], [7.237, 9.408, 7.228], [4.686, 9.946, 11.222], [10.518, 1.879, 10.223], [9.92, 5.008, 11.05], [3.229, 7.18, 5.66], [1.272, 0.677, 5.4], [10.231, 7.091, 15.258], [6.614, 3.048, 13.685], [6.055, 8.545, 9.482], [0.917, 5.206, 20.423], [8.903, 5.161, 20.801], [1.062, 1.465, 20.451], [10.219, 5.235, 24.499], [2.162, 5.241, 24.538], [7.73, 3.493, 22.73], [2.516, 5.051, 18.968], [1.014, -0.014, 24.119], [7.174, 0.281, 14.653], [10.256, 3.485, 22.542], [2.163, 8.735, 24.538], [2.764, -0.038, 18.449], [4.963, 5.247, 24.48], [10.129, -0.087, 20.458], [3.594, 8.74, 23.004], [10.563, 3.287, 20.382], [9.271, 7.294, 17.155], [0.157, 9.033, 17.102], [4.965, 1.746, 24.482], [1.16, 9.157, 20.057], [10.256, 6.987, 22.542], [5.005, 6.992, 22.522], [8.171, 9.036, 16.594], [3.862, 1.806, 20.889], [8.847, 5.243, 23.026], [3.052, 6.883, 18.153], [8.846, 1.743, 23.026], [1.014, 6.988, 24.121], [7.732, 6.995, 22.731], [6.255, -0.005, 24.114], [4.964, 8.744, 24.478], [9.535, 0.18, 16.581], [1.015, 3.487, 24.121], [2.476, -0.013, 22.72], [5.004, 3.49, 22.526], [6.718, 3.884, 16.261], [5.256, 8.583, 15.177], [3.76, 8.936, 20.85], [6.256, 3.494, 24.113], [9.225, 0.103, 18.736], [0.609, 4.162, 15.547], [7.404, 5.245, 24.543], [1.07, 3.654, 18.495], [2.478, 3.49, 22.724], [10.219, 8.743, 24.498], [10.046, 3.444, 17.127], [6.041, 5.495, 19.82], [2.165, 1.736, 24.538], [5.115, 1.676, 15.901], [6.256, 6.995, 24.111], [3.553, 5.12, 20.777], [0.51, 7.318, 12.162], [1.791, 8.6, 18.137], [7.75, 4.885, 19.113], [10.069, -0.006, 14.67], [3.595, 1.74, 23.006], [7.406, 1.746, 24.548], [7.728, -0.004, 22.732], [4.905, 3.654, 20.366], [7.403, 8.746, 24.544], [3.594, 5.242, 23.006], [2.869, 0.149, 20.381], [2.475, 6.99, 22.719], [8.846, 8.746, 23.025], [9.08, 8.666, 20.931], [3.78, 3.506, 18.784], [6.636, 3.073, 19.457], [5.003, -0.007, 22.525], [10.223, 1.737, 24.495], [10.254, -0.017, 22.539], [10.052, 6.854, 20.349], [7.599, 1.31, 19.179], [2.792, 1.93, 16.824], [0.302, 1.586, 17.069], [6.772, 2.044, 15.46], [6.903, 5.329, 15.106], [8.932, 1.646, 20.894], [7.362, 6.896, 15.926], [1.969, 1.129, 14.732], [9.968, 3.883, 14.122], [1.058, 7.26, 14.033], [9.106, 3.216, 18.948], [2.958, 8.784, 16.474], [7.018, 8.976, 15.059], [9.016, 2.752, 15.328], [8.891, 5.205, 17.273], [2.856, 4.499, 16.687], [6.41, -0.049, 19.667], [0.402, 6.972, 18.494], [8.558, 5.112, 14.134], [4.302, 7.55, 16.633], [2.616, 6.426, 14.798], [1.572, 9.034, 13.962], [5.482, 8.036, 17.855], [7.474, 8.2, 13.431], [6.058, 8.119, 20.273], [6.141, 5.836, 13.436], [8.363, 6.982, 19.025]]}, "run_times": ["melt and quench of 2 cells with the learned potential PET-MAD, 64 runs (170 atoms): 3,037 to 6,193 s each on 4 vCPUs (AMD EPYC, Intel Xeon).", "r²SCAN relaxation, 128 runs (170 atoms): 350 to 2,711 s each on 16 vCPUs (AMD EPYC, Intel Xeon).", "HSE06 single point, 4 runs (170 atoms): 1,071 to 3,193 s each on 16 vCPUs (AMD EPYC, Intel Xeon)."]}